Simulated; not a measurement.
{"formula": "InNbO4", "space_group": "Pnc2", "property": "dielectric response", "method": {"name": "r²SCAN perturbation theory, at 0 K", "program": "dft", "known_error": "In our tests against measurements, in r²SCAN, electronic permittivities under 5, in transition metals' compounds, were typically 10% off (4 crystals), and static ones under 20 were 4% off (85, mostly measured at room temperature)."}, "notes": ["The indices and the reflectance, at normal incidence, hold well below the gap and above the vibrations, and the polarisability is by Clausius and Mossotti's relation. A single permittivity is a mean over directions, and the single index and the reflectance follow from the mean electronic permittivity. The principal indices are listed lowest first, and the birefringence is their spread.", "Tensors have x along a and y in the plane of a and b, and a Born tensor is that of the atom at its site's listed position, with a row for each direction of the field. An element's sites are numbered in the structure's order.", "The listed frequencies are harmonic, at Γ and transverse, with each degenerate set given once. Stability away from Γ wasn't calculated.", "The static permittivity is for a cell that keeps its shape, so it leaves out any part from a piezoelectric strain.", "The remaining notes are on the crystal's structure and ground state.", "In a wide-gap oxide of Ti, V, Nb, Ta, Mo or W, the gap in r²SCAN is typically 0 to 15% below the measured edge of absorption, by our tests."], "caution": "Some of these results are doubtful; see the notes after them.", "structure": {"cell": {"a": 5.2, "b": 4.831, "c": 5.808}, "sites": [["In", "2a", 0, 0, 0], ["Nb", "2b", 0.5, 0, 0.3729], ["O", "4c", 0.1947, 0.2097, 0.2873], ["O", "4c", 0.3434, 0.7424, 0.5695]], "relaxed_in": "r²SCAN", "starting_structure": "a guess, made by putting other elements into a known structure and scaling its cell"}, "values": {"static_permittivity": 19.2, "electronic_permittivity": 4.82, "ionic_permittivity": 14.3, "refractive_index": 2.2, "principal_refractive_indices": [2.116, 2.225, 2.244], "birefringence": 0.128, "reflectance_below_the_gap": 0.14, "electronic_polarisability_Å3_per_formula_unit": 9.76, "static_permittivity_tensor": [[16.9, 0, 0], [0, 26.6, 0], [0, 0, 14.0]], "electronic_permittivity_tensor": [[4.95, 0, 0], [0, 5.04, 0], [0, 0, 4.48]], "born_charges_e": [{"site": "In", "mean": 3.82, "tensor": [[4.49, 0.6, 0], [-0.12, 3.65, 0], [0, 0, 3.31]]}, {"site": "Nb", "mean": 6.19, "tensor": [[5.71, -0.55, 0], [0.28, 7.05, 0], [0, 0, 5.81]]}, {"site": "O1", "mean": -2.43, "tensor": [[-3.11, 1.02, -0.49], [1.18, -2.26, -0.02], [-0.36, -0.13, -1.92]]}, {"site": "O2", "mean": -2.57, "tensor": [[-1.99, -0.74, 0.28], [-0.93, -3.09, 1.6], [0.47, 1.5, -2.64]]}], "infrared_active_frequencies_cm-1": [128, 134, 144, 165, 176, 191, 211, 228, 245, 260, 302, 303, 305, 386, 395, 411, 423, 456, 466, 510, 549, 594, 628, 700, 731], "permittivity_that_each_adds": [0.0, 0.0, 2.7, 1.17, 0.83, 0.04, 0.56, 0.65, 1.04, 1.25, 0.4, 0.82, 0.03, 0.09, 0.21, 0.0, 0.01, 0.92, 0.59, 1.31, 1.08, 0.32, 0.18, 0.08, 0.06], "other_optical_frequencies_cm-1": [188, 230, 304, 365, 429, 555, 626, 837], "highest_polar_longitudinal_frequency_cm-1": 809}, "measured": ["Measured on InNbO4 (P2/c): highest zone-centre phonon 817 cm⁻¹ (powder, Raman spectroscopy)."], "ground_state": {"method": "r²SCAN", "program": "dft", "energy_above_hull_meV_per_atom": 24, "magnetic_order": "none"}, "notes_on_the_results": {"notes": ["The k-mesh may be coarse for the vibrations. It wasn't refined further, since a small error in their forces would change the static permittivity by under 4%.", "Of the 14.3 that the ions add to the mean permittivity, 2.70 comes from the vibration at 144 cm⁻¹ (kinetic energy 64% In and 27% O), 1.31 from that at 510 cm⁻¹ (91% O) and 1.25 from that at 260 cm⁻¹ (62% O, 27% Nb and 12% In). The polar vibrations' mean frequency, weighted by what each adds and taken over inverse squares, is 221 cm⁻¹.", "The lowest optical vibration's kinetic energy is 67% In and 24% Nb, and the highest one's 97% O.", "The remaining notes are on the crystal's structure and ground state.", "The crystal lies 24 meV per atom above another structure of this formula, a measured one (COD 1524100) in space group P2/c."]}, "run_times": {"this_property": ["r²SCAN DFPT Γ-point phonons, permittivity and Born charges with their ground state (12 atoms, 72 k-points, further k-points of its own for the field's response): 25 s on 16 vCPUs (AMD EPYC)."]}}